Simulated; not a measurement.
{"formula": "KTl2WCl8", "space_group": "P2/m", "property": "magnetic ground state among collinear orders", "method": {"name": "r²SCAN+U+rVV10 (U = 3 eV on W)", "program": "dft", "known_error": "On oxides and halides with a U in our tests, it told rightly whether a magnet has a net moment or is an antiferromagnet in 158 of 184, missed measured ordered moments by 0.3 μB on average, and gave an order to 10 of 11 that really have none. Its competing phases and elements may have used any of our builds. Put on one zero, their energies agreed within 0.13 meV per atom in nine of ten, but about one magnetic run in fifty ended in another state."}, "notes": ["The moments are spins alone, and a site's is that within a sphere whose radius is about 0.4 of its atom's shortest bond. That holds only a third to three quarters of a 4d or 5d ion's spin.", "A label such as Cl2 counts that element's sites, in the structure's order.", "The values with spin–orbit coupling rest on a further run, with no atom moved and the spins started along c. All the others leave it out.", "The magnetic orders were compared without spin–orbit coupling, which is strong on W, and can change which is lowest."], "caution": "Some of these results are doubtful; see the notes after them.", "values": {"magnetic_order": "antiferromagnetic", "kind_of_order_is_decided_in_this_method": true, "net_moment_μB_per_formula_unit": 0.0, "site_moments_μB": {"W": [0.72, -0.72], "Cl2": [0.04, -0.04]}, "with_spin_orbit": {"sizes_of_spin_moments_μB": {"W": 0.69}}, "without_it_on_the_same_k_points": {"sizes_of_spin_moments_μB": {"W": 0.72}}, "list_of_orders": [{"order": "the ground state's order (spins opposed in none of the W–W pairs at 5.76 Å, all at 7.44 Å and none at 8.99 Å)", "energy_meV_per_magnetic_atom": -2.3}, {"order": "spins opposed in none of the W–W pairs at 5.76 Å, all at 7.44 Å and all at 8.99 Å", "energy_meV_per_magnetic_atom": -2.2}, {"order": "spins opposed in all of the W–W pairs at 5.76 Å, none at 7.44 Å and all at 8.99 Å", "energy_meV_per_magnetic_atom": -1.7}, {"order": "spins opposed in all of the W–W pairs at 5.76 Å, none at 7.44 Å and none at 8.99 Å", "energy_meV_per_magnetic_atom": -1.5}, {"order": "parallel spins", "energy_meV_per_magnetic_atom": 0}]}, "structure": {"cell": {"a": 5.759, "b": 8.989, "c": 7.638, "beta": 114.24}, "sites": [["K", "1a", 0, 0, 0], ["Tl", "2k", 0, 0.2372, 0.5], ["W", "1b", 0, 0.5, 0], ["Cl", "2m", 0.2981, 0, 0.7376], ["Cl", "2n", 0.2326, 0.5, 0.8185], ["Cl", "4o", 0.2636, 0.3117, 0.2044]], "relaxed_in": "r²SCAN+U+rVV10 (U = 3 eV on W)", "starting_structure": "a calculated one from the Alexandria database"}, "ground_state": {"method": "r²SCAN+U+rVV10", "program": "dft", "energy_above_hull_meV_per_atom": 99}, "notes_on_the_results": {"notes": ["By their coarse meshes of k-points, the list's energies can be several meV off.", "The crystal's strongest bonds, judged by their lengths, formed layers before its relaxation, and now form a three-dimensional network.", "Spins are parallel out to 5.76 Å, and opposed in all of the W–W pairs at 7.44 Å and in all at 7.64 Å. The spins form alternating (001) layers, 7.0 Å apart.", "This is the lowest state found from 13 collinear starts. The list's distances and energies, per W, are from rougher runs with fewer k-points, on the structure relaxed from parallel spins. With the full k-points, and relaxed only where that promised a gain, this state lies 2.3 meV per W below parallel spins. Relaxing this order promised next to no gain, so its structure is the one to which the parallel start relaxed. The list leaves out further states, from −0.4 up.", "The electrons with a U may settle in several states, and this is the lowest that a search found in this cell.", "The gap in r²SCAN+U+rVV10 may be too narrow, but a U on Mo or W can also open a gap in a crystal that is really a metal."]}}